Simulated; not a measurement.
{"subject": "Segregation of Cu in place of Si to the coincidence interface of B20 CoSi(001) with Ta-terminated WC-type TaN(0001)", "series": ["Guests in place of Si at the coincidence interface of B20 CoSi(001) with Ta-terminated WC-type TaN(0001), in which the guest changes", "Cu in place of Si at the interfaces of CoSi (B20), in which the other material or the faces that meet changes"], "method": "Plane-wave PAW r²SCAN, at a cutoff of 510 eV, with no spin–orbit coupling, zero-point energy or entropy. The periodic cell has 307 sites and one guest for every 1.54 nm² of the interface, 8.8 Å from its images. Its size is fixed, and its second interface, whose atoms are held, is 11.5 Å away across the CoSi. The learned potential PET-MAD proposed forms at the interface from 97 starts. r²SCAN relaxed 7 of those forms, mostly the likeliest to be lowest. The perfect crystal, in a cell of 128 sites, was searched likewise. Throughout, the perfect crystal included, the guest replaces one Si atom. It may prefer another sort of site, which isn't compared here. A guest beside a vacancy wasn't tried, and a large one may lie lower there. Nor was it tried on the sites of the TaN or inside that, where it may lie lower. Relaxations ran to 0.015 eV/Å, looser than the program's default, on 3 k-points with a Gaussian smearing of 0.25 eV. Each energy is a single point on 18 k-points, at a smearing of 0.15 eV, with a search for lower electronic states, extrapolated to no smearing. In those the program solves a few k-points and interpolates to the rest, which isn't its default, and the search's trials take a coarser mesh. The other cells' meshes are about as dense. The other methods are such single points on r²SCAN's lowest structures, scaled to their own volume of CoSi: PBEsol (480 eV, lengths × 1.0007) and RPBE (480 eV, lengths × 1.0174). Neighbours are an element's atoms up to 1.25 times as far as its nearest. A segregation energy is a form's energy less that of the guest's lowest form in the perfect crystal, so a negative one means that the interface binds it. Whether the guest would dissolve or precipitate isn't tested.", "known_errors": "In our tests on 6 cases at interfaces, twice the area moved the lowest segregation energy by 0.04 eV on average (8% of the mean size, and at most 0.11 eV), and the change in the work of separation by 0.07 eV on average (8% of the mean size, and at most 0.18 eV). Harder searches on other potentials found a form over 0.05 eV lower, in the bulk or at the interface, in none of 20 random cases, and on the faces in 4 of 20. None of those tests had a compound wire or SiO2. ", "lab_check": "Too few measurements could be compared to pass or fail our segregation energies at interfaces. Against the only one, a loosely measured enthalpy at Al's interface with Al₂O₃, r²SCAN bound the guest too weakly, by 57% of the measured size.", "clean_interface": {"method": "r²SCAN", "surface_cells_of_wire_and_partner": [8, 21], "angle_between_their_shortest_lattice_vectors_deg": 0.0, "wire_strain_percent": 0, "partner_principal_strains_percent": [-0.5, -1.5], "wire_thickness_A": 11.5, "partner_thickness_A": 10.9, "wire_atoms_in_a_full_layer": 32, "wire_atoms_added_at_the_interface": 0, "wires_outer_layers": [{"atoms": 32, "spacing_from_the_partners_first_layer_A": 2.45}], "pairs_across_the_interface": {"Co-N": {"shortest_A": 3.55}, "Co-Ta": {"shortest_A": 2.39, "within_3.55_A": {"pairs_per_nm2": 27.3, "mean_A": 2.94}}, "Si-N": {"shortest_A": 3.57}, "Si-Ta": {"shortest_A": 2.43, "within_3.37_A": {"pairs_per_nm2": 27.3, "mean_A": 2.88}}}, "work_of_separation_J_m2": 4.14, "work_of_parting_one_layer_within_the_wire_J_m2": 3.03, "doubts": ["Some of these results are doubtful; see the notes after them."], "found_by": "learned potentials' searches over translations and the number of the wire's formula units, with the lowest forms relaxed in r²SCAN. The orientation and termination were chosen, and the interface was kept sharp.", "notes_on_the_results": {"doubts": ["It has an electronic state 0.25 eV a cell below the one in which it was relaxed."]}}, "doubts": ["Some of these results are doubtful; see the notes after them."], "in_the_perfect_crystal": [{"form": "in place of Si", "r²SCAN": {"site_without_the_guest": {"neighbours": "7 Co at a mean 2.35 Å and 6 Si at a mean 2.71 Å", "Voronoi_volume_A3": 10.6}, "guest_to_neighbours_A": {"Co": [2.4, 2.42, 2.42, 2.42, 2.49, 2.49, 2.49], "Si": [2.62, 2.62, 2.62, 2.63, 2.63, 2.63]}, "guest_Voronoi_volume_A3": 11.1, "largest_move_of_the_host_A": 0.11, "guest_Bader_charge_e": 0.01}}], "at_the_interface": [{"form": "in place of Si, 1.3 Å from the plane", "such_places_per_nm2": 0.65, "r²SCAN": {"site_without_the_guest": {"neighbours": "5 Co at a mean 2.39 Å, 5 Si at a mean 2.87 Å and 3 Ta at a mean 2.90 Å", "Voronoi_volume_A3": 12.6}, "guest_to_neighbours_A": {"Co": [2.4, 2.42, 2.49, 2.54, 2.68, 3.0], "Si": [2.47, 2.5, 2.96, 3.01], "Ta": [2.72, 2.85, 2.97]}, "guest_Voronoi_volume_A3": 13.1, "largest_move_of_the_host_A": 0.23, "guest_Bader_charge_e": -0.16, "segregation_energy_eV": -0.85}}, {"form": "in place of Si, 1.4 Å from the plane (the roomiest site)", "such_places_per_nm2": 0.65, "r²SCAN": {"site_without_the_guest": {"neighbours": "5 Co at a mean 2.39 Å, 4 Si at a mean 2.78 Å and 3 Ta at a mean 2.98 Å", "Voronoi_volume_A3": 12.7}, "guest_to_neighbours_A": {"Si": [2.35, 2.41], "Co": [2.41, 2.46, 2.48, 2.49, 2.66], "Ta": [2.73, 2.81, 3.26]}, "guest_Voronoi_volume_A3": 13.0, "largest_move_of_the_host_A": 0.15, "guest_Bader_charge_e": -0.15, "segregation_energy_eV": -0.8}}, {"form": "in place of Si, 1.4 Å from the plane", "such_places_per_nm2": 0.65, "r²SCAN": {"site_without_the_guest": {"neighbours": "6 Co at a mean 2.44 Å, 5 Si at a mean 2.84 Å and 3 Ta at a mean 3.00 Å", "Voronoi_volume_A3": 12.5}, "guest_to_neighbours_A": {"Co": [2.38, 2.4, 2.52, 2.63, 2.67, 2.83], "Si": [2.58, 2.74, 2.85, 2.91, 2.99], "Ta": [2.78, 2.87, 3.01]}, "guest_Voronoi_volume_A3": 13.2, "largest_move_of_the_host_A": 0.22, "guest_Bader_charge_e": -0.12, "segregation_energy_eV": -0.71}}, {"form": "in place of Si, 1.1 Å from the plane", "such_places_per_nm2": 0.65, "r²SCAN": {"site_without_the_guest": {"neighbours": "5 Co at a mean 2.36 Å, 3 Ta at a mean 2.79 Å and 3 Si at a mean 2.63 Å", "Voronoi_volume_A3": 12.0}, "guest_to_neighbours_A": {"Co": [2.38, 2.41, 2.43, 2.45, 2.6], "Si": [2.4, 2.49, 2.62], "Ta": [2.44, 2.78]}, "guest_Voronoi_volume_A3": 12.1, "largest_move_of_the_host_A": 0.2, "guest_Bader_charge_e": -0.32, "segregation_energy_eV": -0.59}}, {"form": "in place of Si, 3.1 Å from the plane", "such_places_per_nm2": 0.65, "r²SCAN": {"site_without_the_guest": {"neighbours": "7 Co at a mean 2.36 Å and 6 Si at a mean 2.75 Å", "Voronoi_volume_A3": 10.8}, "guest_to_neighbours_A": {"Co": [2.42, 2.44, 2.46, 2.47, 2.51, 2.52, 2.53], "Si": [2.44, 2.61, 2.61, 2.66, 2.75, 2.85]}, "guest_Voronoi_volume_A3": 11.4, "largest_move_of_the_host_A": 0.24, "guest_Bader_charge_e": -0.01, "segregation_energy_eV": -0.57}}, {"form": "in place of Si, 1.5 Å from the plane", "such_places_per_nm2": 0.65, "r²SCAN": {"site_without_the_guest": {"neighbours": "6 Co at a mean 2.42 Å, 5 Si at a mean 2.83 Å and 3 Ta at a mean 3.07 Å", "Voronoi_volume_A3": 12.4}, "guest_to_neighbours_A": {"Co": [2.36, 2.39, 2.53, 2.54, 2.57, 2.87], "Si": [2.61, 2.62, 2.91, 2.91, 2.91], "Ta": [2.82, 2.95, 3.15]}, "guest_Voronoi_volume_A3": 13.1, "largest_move_of_the_host_A": 0.15, "guest_Bader_charge_e": -0.05, "segregation_energy_eV": -0.48}}, {"form": "in place of Si, 3.4 Å from the plane (the tightest site)", "such_places_per_nm2": 0.65, "r²SCAN": {"site_without_the_guest": {"neighbours": "7 Co at a mean 2.33 Å and 6 Si at a mean 2.75 Å", "Voronoi_volume_A3": 10.4}, "guest_to_neighbours_A": {"Co": [2.31, 2.36, 2.37, 2.39, 2.49, 2.52, 2.52], "Si": [2.53, 2.56, 2.58, 2.61, 2.71, 2.91]}, "guest_Voronoi_volume_A3": 10.9, "largest_move_of_the_host_A": 0.28, "guest_Bader_charge_e": -0.01, "segregation_energy_eV": -0.02}}], "lowest_form": {"segregation_energy_eV": {"r²SCAN": -0.85, "PBEsol": -0.83, "RPBE": -0.75}, "agreement": "The methods agree on the sign. In r²SCAN, PBEsol and RPBE the interface binds the guest. They span 0.10 eV, or 12% of the largest."}, "cohesion": {"method": "The cell is parted between its two materials by 13 Å of vacuum, with a dipole correction, and relaxed. The change in the work of separation is the guest's energy on the faces less that in its lowest form at the interface (Rice and Wang's measure), so a positive one strengthens it and a negative one embrittles it. This is ideal brittle parting, with no plasticity, and it matters only as far as the guest gathers there. r²SCAN relaxed 13 forms on the faces, all but one from the potential. The two materials stay joined at the cell's second interface.", "lab_check": "This sort missed its lab check, of the sign of a guest's effect on adhesion. With the guest in the lowest form that counted on either face, r²SCAN (in some cases r²SCAN+rVV10) had the right sign in 12 of 13 cases where it lowers a measured adhesion, and in 6 of 11 where it raises one (3 of 11 before we found values on oxides' faces unsound, and stopped counting them). With the guest kept on the wire's face those were 9 of 13 and 9 of 11. Most of the measurements are loose, and a bare face can be far more reactive than a real one.", "doubts": ["Some of these results are doubtful; see the notes after them."], "with_the_guest_on_the_face_of_the_wire": {"form": "in place of Si, 3.0 Å beneath the outermost plane of the face of CoSi", "r²SCAN": {"site_without_the_guest": {"neighbours": "7 Co at a mean 2.35 Å and 6 Si at a mean 2.74 Å", "Voronoi_volume_A3": 10.7}, "guest_to_neighbours_A": {"Co": [2.4, 2.42, 2.42, 2.45, 2.47, 2.5, 2.5], "Si": [2.59, 2.62, 2.63, 2.65, 2.67, 2.73]}, "guest_Voronoi_volume_A3": 11.2, "largest_move_of_the_host_A": 0.17, "guest_Bader_charge_e": 0.01, "change_in_work_function_eV": 0.0, "segregation_energy_eV": -0.31}, "change_in_work_of_separation_eV_per_guest": {"r²SCAN": 0.54, "PBEsol": 0.73, "RPBE": 0.6}, "at_this_coverage": {"r²SCAN": {"J_m2": 0.06, "percent_of_the_clean_work": 1.4}}, "agreement": "The methods agree on the sign. In r²SCAN, PBEsol and RPBE it raises the work of separation of the interface. They span 0.19 eV, or 26% of the largest.", "on_another_form": "In RPBE the change is that of another of r²SCAN's forms there, which lies lower in that method."}, "with_the_guest_on_the_face_of_the_other_material": {"form": "1.9 Å beyond the outermost plane of the face of TaN, with one Si site left empty on the other face", "r²SCAN": {"site_without_the_guest": {"neighbours": "5 Co at a mean 2.36 Å and 3 Si at a mean 2.66 Å"}, "guest_to_neighbours_A": {"Ta": [2.59, 2.59, 2.59], "N": [3.41]}, "largest_move_of_the_host_A": 0.14, "guest_Bader_charge_e": -0.41, "change_in_work_function_eV": -0.25, "segregation_energy_eV": 0.31}, "change_in_work_of_separation_eV_per_guest": {"r²SCAN": 1.15, "PBEsol": 1.55, "RPBE": 0.9}, "at_this_coverage": {"r²SCAN": {"J_m2": 0.12, "percent_of_the_clean_work": 2.9}}, "agreement": "The methods agree on the sign. In r²SCAN, PBEsol and RPBE it raises the work of this parting, which isn't the easiest. They span 0.65 eV, or 42% of the largest."}, "notes_on_the_results": {"doubts": ["In r²SCAN and RPBE, on the faces, the cell without the guest is magnetic, which may be an artefact.", "The clean CoSi parts more easily within itself, so this isn't where the joint would break, and its own atoms may also gain by staying on the other face."]}}, "structure": {"about": "The lowest form at the interface, relaxed in r²SCAN, in Å, from the guest outwards. The interface is normal to z.", "cell": [[8.764, 0.0, 0.0], [-4.382, 17.529, 0.0], [-0.312, -1.051, 22.454]], "atoms": "Cu 0.00 0.00 0.00; Co 2.38 0.22 0.22; Co -2.41 0.10 0.19; Si -1.33 -2.07 0.22; Co 0.94 2.21 -0.67; Si -1.33 2.12 0.01; Co 0.95 -2.34 -0.32; Co -1.26 1.19 -2.05; Ta 1.38 -0.56 2.28; Ta -1.53 -0.49 2.35; Si 2.12 -0.88 -1.86; Ta -0.03 1.97 2.23; Co 0.01 -1.00 -2.83; Si -2.10 -0.91 -1.96; Si 0.86 1.22 -2.78; Si 3.17 -2.01 0.19; N -0.06 0.37 3.76; Ta -0.07 -3.04 2.31; Co -1.23 -3.20 -1.79; Co 3.11 1.22 -2.08; Si 3.37 2.21 -0.05; Co -3.39 2.15 -0.93; Co -3.44 -2.18 -0.64; Si 0.88 -3.14 -2.59; Ta 2.80 2.05 2.32; Ta -3.01 2.08 2.12; Si 0.04 4.24 -0.12; Si 4.40 -0.04 -0.68; Co 0.02 3.36 -2.99; Si 0.04 -4.52 -0.12; Si -2.08 3.42 -2.16; Si 2.21 3.41 -2.12; N 1.38 -2.17 3.83; N -1.54 -2.16 3.78; Co 2.17 -0.10 -4.13; N 2.85 0.34 3.72; Co -2.17 -0.12 -4.16; Si -3.50 1.22 -2.95; Ta -3.00 -2.93 2.28; N -3.01 0.38 3.69; Co 3.11 -3.16 -1.81; Ta 2.81 -3.01 2.44; Co 2.35 4.20 0.11; Co -2.32 4.24 0.10; Ta 4.30 -0.48 2.18; Si -1.32 -2.36 -4.06; N -1.54 2.87 3.68; Si -1.30 2.03 -4.29; N 1.37 2.91 3.75; Co -2.22 -4.40 0.33; Co 2.31 -4.39 0.35; Si 0.04 -0.16 -5.00; Co 4.35 -1.01 -2.83; Ta 1.36 4.58 2.29; Ta -1.49 4.57 2.31; Ta 1.39 -0.47 5.19; Si -3.50 -3.15 -2.69; Ta -1.54 -0.46 5.19; Co 0.92 -2.29 -4.93; Ta -0.08 2.05 5.15; Si 3.03 -2.34 -4.06; Co 0.93 2.09 -5.15; Si 3.05 2.05 -4.29; Co -1.22 5.49 -1.96; Ta -0.07 -2.97 5.24; N -0.05 -4.66 3.85; Si -2.13 -5.36 -1.84; Co -0.01 -5.43 -2.70; Si 2.22 -5.35 -1.83; Si -4.32 4.24 -0.78; N 4.30 -2.13 3.78; Ta -1.50 -5.44 2.43; Ta 1.38 -5.54 2.35; Ta 2.85 2.05 5.16; Ta -3.00 2.05 5.12; Si 4.44 -4.42 -0.37; Co -4.38 3.37 -3.02; Si 0.87 5.57 -2.81; Co 2.18 -4.49 -3.96; Co -2.19 -4.50 -3.98; Co -2.17 4.30 -4.26; Co 2.18 4.29 -4.26; Co -3.44 -2.29 -4.93; N -4.45 2.89 3.68; Si -1.36 6.33 0.17; Co 0.92 6.42 -0.57; Co -3.44 2.08 -5.15; N -0.07 5.43 3.75; Co -1.25 1.13 -6.41; Si 0.04 -4.55 -4.83; N -0.07 0.37 6.62; Si 0.07 4.24 -5.11; Si 4.43 -0.16 -5.00; N 2.85 -4.68 3.82; Ta 2.85 -2.97 5.26; N -3.00 -4.62 3.80; Ta -3.00 -2.96 5.22; Ta -4.47 4.54 2.14; Ta 4.31 -0.46 5.16; Co 0.90 -6.67 -0.47; Si 2.23 -1.00 -6.34; Si -2.12 -1.02 -6.40; Si -1.34 -6.81 0.26; Ta 1.39 4.56 5.17; Ta -1.53 4.55 5.17; Co -1.27 -3.25 -6.17; N 1.39 -2.13 6.68; N 2.85 5.39 3.74; N -1.53 -2.13 6.67; Si -3.48 5.60 -2.89; Co 3.14 1.14 -6.38; N -2.99 5.39 3.72; N 2.85 0.38 6.62; N -3.00 0.38 6.61; Ta 4.33 -5.44 2.27; Si 3.07 -6.64 0.26; Co -0.03 -1.08 -7.25; N 1.39 2.88 6.60; Co -3.42 6.45 -0.75; N -1.54 2.88 6.60; Si 0.87 1.20 -7.25; Co 4.37 -5.41 -2.69; Ta -0.04 7.16 2.24; Co 3.12 -3.23 -6.15; Si -2.12 3.40 -6.51; Si 2.25 3.40 -6.53; Ta 1.39 -5.47 5.28; Si 0.82 -3.17 -7.01; Ta -1.53 -5.47 5.27; Si -1.29 6.42 -4.22; Si -4.32 4.23 -5.13; Si 4.44 -4.54 -4.82; Si -1.31 -6.75 -4.05; Co -1.27 -7.66 -1.83; Ta -3.04 7.06 2.24; Si 0.88 -7.58 -2.65; Co 0.00 3.36 -7.37; Si -3.48 1.16 -7.25; N -0.06 -4.64 6.72; Ta -4.45 4.55 5.14; Co -5.68 5.54 -2.05; Co 0.01 7.70 -2.82; N 4.31 -2.13 6.66; Ta 1.39 -0.46 8.09; N -1.53 -7.14 3.82; N 1.40 -7.15 3.87; Ta -1.54 -0.45 8.09; Si -2.10 7.76 -1.96; Si 2.22 7.74 -1.96; Ta -0.08 2.05 8.04; Ta -0.05 -7.98 2.27; Co 0.93 6.49 -5.11; Co 0.92 -6.70 -4.90; Si -5.54 6.29 0.08; Si 3.07 -6.74 -4.03; Co 3.14 -7.64 -1.79; N -4.45 2.88 6.59; Si 2.23 -5.37 -6.16; Co 4.42 -1.07 -7.16; Co 5.31 -6.65 -0.49; Si -2.13 -5.38 -6.27; N -0.07 5.38 6.62; Co -1.24 5.57 -6.41; Si 0.07 8.61 -0.24; N 2.85 -4.64 6.72; Ta -0.07 -2.96 8.13; N -2.99 -4.63 6.70; Ta 4.32 -5.46 5.25; Co 2.26 8.44 0.30; Ta -0.07 7.06 5.20; Co 2.20 -0.13 -8.50; Ta 2.85 2.05 8.06; Ta 2.84 -7.95 2.46; Ta -2.99 2.06 8.05; Co -2.15 8.57 0.31; N -1.53 7.88 3.78; Co -2.16 -0.16 -8.62; N 1.38 7.94 3.79; Co -3.45 6.47 -5.10; Co -0.04 -5.44 -7.10; N 2.85 5.38 6.62; N -2.99 5.39 6.62; Co 3.13 5.57 -6.41; Ta 2.85 -2.96 8.16; Ta -2.99 -2.95 8.12; N 4.32 -7.11 3.83; Co -4.37 3.32 -7.34; Ta -4.46 -0.45 8.06; Si -1.31 2.08 -8.90; Si 0.91 5.65 -7.28; Ta -2.99 7.05 5.20; Si 3.07 -2.38 -8.46; Co -4.39 7.71 -2.84; Ta 1.39 4.54 8.06; Si 0.10 -0.22 -9.35; Si 5.30 -3.21 -7.03; Ta -1.54 4.55 8.08; Si -1.30 -2.36 -9.08; N -0.07 0.37 9.52; Ta -0.07 -7.97 5.24; Si -4.32 8.53 -0.36; Ta -5.91 7.14 2.41; Co 2.12 -4.46 -8.20; Si 3.09 1.96 -8.86; Si -5.70 6.43 -4.25; Si 5.27 -7.58 -2.66; Co 1.04 -2.34 -9.26; Co 0.90 2.04 -9.48; Co -2.13 -4.46 -8.46; Co 2.19 8.65 -4.08; Co -2.19 8.66 -4.07; N -4.44 7.90 3.79; Si -3.51 5.63 -7.27; Co 5.32 -6.69 -4.90; Co 4.40 -5.39 -7.00; N 1.38 -2.12 9.56; N -1.53 -2.07 9.55; Co -1.27 -7.60 -6.20; N 1.39 -7.13 6.73; N -1.53 -7.14 6.70; N 2.83 0.39 9.49; Co -2.17 4.36 -8.64; Si 0.07 8.61 -4.94; Ta -1.53 -5.46 8.16; Ta 1.39 -5.47 8.20; Co 2.23 4.35 -8.68; N -2.98 0.43 9.50; N 1.38 2.86 9.45; Ta 2.86 -7.97 5.28; N -1.54 2.90 9.48; Ta 5.79 -7.86 2.32; Si 0.10 -4.44 -9.16; Ta -4.45 4.55 8.05; Co -3.48 1.91 -9.48; Si -2.13 7.80 -6.36; Co 3.13 -7.60 -6.20; Si 4.38 -0.36 -9.32; Si 0.84 -7.52 -7.07; Si 0.07 4.40 -9.40; Si 2.24 7.82 -6.46; N 1.39 7.89 6.66; N -1.53 7.89 6.67; Ta -5.91 7.06 5.22; Co 0.02 7.81 -7.24; N 4.31 -2.11 9.55; N -0.07 -4.64 9.63; N 4.31 -7.13 6.71; Ta -0.07 7.04 8.08; Ta 4.32 -5.46 8.16; Si -4.33 8.60 -4.95; N -4.45 2.87 9.48; Co 5.19 -2.50 -9.24; N -0.07 5.34 9.51; Si 4.15 -4.47 -9.06; Si -1.31 6.56 -8.71; N -2.97 -4.58 9.58; Ta -0.07 2.06 10.85; N 2.85 -4.62 9.64; Ta 1.42 -0.45 11.02; Si 3.08 -6.65 -8.39; Ta 5.77 -7.96 5.24; Ta -2.99 7.05 8.11; Si -4.30 4.21 -9.41; Ta -1.56 -0.35 11.06; N -4.44 7.89 6.67; Si -1.29 -6.55 -9.08; N -2.98 5.39 9.53; Co 1.07 -6.53 -9.23; Ta -0.10 -2.93 10.98; Ta -0.06 -7.97 8.14; Co -4.42 7.76 -7.28; Ta 2.84 2.04 11.03; Ta -3.00 2.15 10.97; Co 0.84 6.68 -9.46; Si 5.32 -7.50 -7.12; Ta -4.47 -0.36 10.88; Ta 2.85 -7.97 8.18; Ta -2.99 -2.89 11.02; Ta 2.86 -2.93 11.15; Ta 1.41 4.47 10.98; Co -3.42 6.60 -9.44; N -1.54 -7.13 9.57; Ta -1.54 4.56 11.07; N 1.40 -7.14 9.65; Ta -5.91 7.05 8.10; Co -2.19 8.76 -8.41; N -5.93 5.36 9.48; Co 5.18 -6.43 -9.25; N 1.40 7.85 9.50; Ta -1.57 -5.51 11.07; Si -5.67 6.52 -8.99; N -1.52 7.88 9.56; Ta 1.43 -5.46 11.20; Co 2.22 8.81 -8.67; Ta -4.48 4.57 10.89; N 4.32 -7.17 9.62; Ta 5.78 -7.97 8.13; Si -0.06 8.93 -9.27; Ta -0.02 6.99 10.88; Ta 4.34 -5.45 11.01; N -4.44 7.85 9.56; Ta -2.98 7.08 11.05; Si -4.28 8.85 -9.31; Ta -0.09 -8.00 11.01; Ta 2.88 -8.02 11.17; Ta -5.92 6.97 11.04; Ta 5.79 -8.07 11.04"}, "notes_on_the_results": {"doubts": ["r²SCAN gives CoSi moments here that are probably that functional's error, and which have moved its values at such interfaces by up to about 30%. So the other methods are the better guide.", "In r²SCAN, at the interface, the cell without the guest is magnetic, which may be an artefact."]}, "run_times": ["relaxations with the learned potential PET-MAD, which propose the guest's sites, 3 runs (128 to 307 atoms): 74 to 1,145 s each on 16 vCPUs (AMD EPYC).", "r²SCAN relaxation, 2 runs (128 atoms): 131 to 205 s each on 8 vCPUs (AMD EPYC).", "r²SCAN single point, with a search for lower electronic states, in the DFT code, 3 runs (128 to 307 atoms): 32 to 782 s each on one H200.", "r²SCAN single point, with a search for lower electronic states, in the DFT code (128 atoms): 4,499 s on 16 vCPUs (Intel Xeon).", "PBEsol stresses of the perfect crystal, for its lattice, in the DFT code (8 atoms): 11 s on 16 vCPUs (AMD EPYC).", "PBEsol single point, with a search for lower electronic states, in the DFT code (128 atoms): 532 s on 16 vCPUs (Intel Xeon).", "PBEsol single point, with a search for lower electronic states, in the DFT code, 3 runs (128 to 307 atoms): 21 to 96 s each on one H200.", "RPBE stresses of the perfect crystal, for its lattice, in the DFT code (8 atoms): 11 s on 16 vCPUs (AMD EPYC).", "RPBE single point, with a search for lower electronic states, in the DFT code (128 atoms): 1,367 s on 16 vCPUs (Intel Xeon).", "RPBE single point, with a search for lower electronic states, in the DFT code, 5 runs (128 to 307 atoms): 24 to 198 s each on one H100.", "r²SCAN relaxation, 2 runs (307 atoms): 26 to 288 s each on one H200.", "r²SCAN relaxation, 8 runs (307 atoms): 760 to 2,303 s each on 16 vCPUs (AMD EPYC, Intel Xeon, Intel Xeon 6975P-C).", "r²SCAN single point, with a search for lower electronic states, in the DFT code, 11 runs (307 atoms): 141 to 783 s each on one H100.", "PBEsol single point, with a search for lower electronic states, in the DFT code, 4 runs (307 atoms): 39 to 149 s each on one H100.", "RPBE single point, with a search for lower electronic states, in the DFT code, 2 runs (307 atoms): 68 to 130 s each on one H200.", "r²SCAN relaxation, 14 runs (307 atoms): 274 to 554 s each on one H100."]}